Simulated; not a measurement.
{"formula": "Cs2TcI4Br2", "space_group": "C2/m", "property": "magnetic ground state among collinear orders", "method": {"name": "r²SCAN+rVV10", "program": "dft", "known_error": "On insulators without a U in our tests, it told rightly whether a magnet has a net moment or is an antiferromagnet in 124 of 135, missed measured ordered moments by 0.4 μB on average, and gave an order to 9 of 22 that really have none. Its competing phases and elements may have used any of our builds. Put on one zero, their energies agreed within 0.13 meV per atom in nine of ten, but about one magnetic run in fifty ended in another state."}, "notes": ["The moments are spins alone, and a site's is that within a sphere whose radius is about 0.4 of its atom's shortest bond. That holds only a third to three quarters of a 4d or 5d ion's spin.", "The values with spin–orbit coupling rest on a further run, with no atom moved and the spins started along c. All the others leave it out.", "Without a U, the gap in r²SCAN+rVV10 of a compound with moments on an open d shell can be several times too narrow."], "caution": "Some of these results are doubtful; see the notes after them.", "values": {"magnetic_order": "antiferromagnetic", "kind_of_order_is_decided_in_this_method": true, "net_moment_μB_per_formula_unit": 0.0, "site_moments_μB": {"Tc": [2.2, -2.2], "Br": [0.05, -0.05]}, "with_spin_orbit": {"sizes_of_spin_moments_μB": {"Tc": 2.19}}, "without_it_on_the_same_k_points": {"sizes_of_spin_moments_μB": {"Tc": 2.2}}, "list_of_orders": [{"order": "the ground state's order (spins opposed in all of the Tc–Tc pairs at 6.79 Å and 2/3 at 7.87 Å)", "energy_meV_per_magnetic_atom": -10.1}, {"order": "spins opposed in none of the Tc–Tc pairs at 6.79 Å and 2/3 at 7.87 Å", "energy_meV_per_magnetic_atom": -6.2}, {"order": "spins opposed in all of the Tc–Tc pairs at 6.79 Å and none at 7.87 Å", "energy_meV_per_magnetic_atom": -3.2}, {"order": "parallel spins", "energy_meV_per_magnetic_atom": 0}]}, "structure": {"cell": {"a": 13.645, "b": 7.841, "c": 6.792, "beta": 105.46}, "sites": [["Cs", "4i", 0.356, 0, 0.2193], ["Tc", "2a", 0, 0, 0], ["I", "8j", 0.111, 0.2457, 0.2531], ["Br", "4i", 0.1275, 0, 0.7926]], "relaxed_in": "r²SCAN+rVV10", "starting_structure": "a calculated one from the Alexandria database"}, "ground_state": {"method": "r²SCAN+rVV10", "program": "dft", "energy_above_hull_meV_per_atom": 39}, "notes_on_the_results": {"notes": ["By their coarse meshes of k-points, the list's energies can be several meV off.", "Spins are opposed in all of the Tc–Tc pairs at 6.79 Å and in all at 7.84 Å. The spins form alternating (1 1 −1) layers, 5.1 Å apart. With its spins parallel, the net moment is 3.00 μB per formula unit, which counts the spin outside the spheres too.", "This is the lowest state found from 11 collinear starts. The list's distances and energies, per Tc, are from rougher runs with fewer k-points, on the structure relaxed from parallel spins. With the two compared states relaxed and with the full k-points, this state lies 10.3 meV per Tc below parallel spins. The list leaves out the state without moments, which lies at +1440."]}}